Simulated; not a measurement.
{"formula": "Ta2Co3P", "space_group": "P6_3/mmc", "property": "plasma frequency and Fermi velocity", "method": {"name": "r²SCAN", "program": "The DFT code and BoltzTraP2 26.3.1", "known_error": "In our tests on 28 metals, its plasma frequencies missed the measured ones by 13% in the median and were mostly too high, most of all in the magnets Fe and FeSn, at 1.7 and 2.6 times the measured."}, "notes": ["BoltzTraP2 interpolated the bands from 4878 irreducible k-points. The sums over the Fermi surface are at 300 K, without spin–orbit coupling. The plasma frequency is Drude's, unscreened. All electrons are taken to have one mean free path λ, which isn't calculated. Correlations that make electrons heavier are left out.", "These are the figures of the magnetic order that is given, and can change much with that order.", "The remaining notes are on the crystal's structure and ground state.", "r²SCAN puts the magnetic metals Cr, Fe and Co too low in energy beside many of their compounds, so one that has been made can seem unstable, most of all where that element is among its competing phases."], "caution": "The crystal's structure or ground state is in some doubt; see the notes after the results.", "values": {"plasma_frequency_eV": 2.99, "rms_fermi_velocity_1e5_m_per_s": 2.44, "resistivity_times_mean_free_path_1e-16_ohm_m2": 14.6, "lowest_plasma_frequency_eV": 2.43, "highest_plasma_frequency_eV": 3.88, "resistivity_times_mean_free_path_along_best_axis_1e-16_ohm_m2": 9.58, "resistivity_times_mean_free_path_along_worst_axis_1e-16_ohm_m2": 19.9, "spin_polarisation_of_current_percent": 2}, "structure": {"cell": {"a": 4.786, "c": 7.404}, "sites": [["Ta", "4f", "1/3", "2/3", 0.0607], ["Co", "6h", 0.8327, 0.6654, 0.25], ["P", "2a", 0, 0, 0]], "relaxed_in": "r²SCAN", "starting_structure": "a calculated one from the Alexandria database"}, "ground_state": {"method": "r²SCAN", "program": "dft", "energy_above_hull_meV_per_atom": 56, "magnetic_order": "ferromagnetic", "kind_of_order_is_decided_in_this_method": false}, "notes_on_the_results": {"notes": ["The plasma frequency is 2.43 eV in the ab plane and 3.88 along c, with a root mean square of 2.99.", "The resistivity times λ is 19.9 × 10⁻¹⁶ Ω m² in the ab plane and 9.58 along c, with a harmonic mean of 14.6.", "The mean plasma frequency is 2.14 eV for the majority spin and 2.09 eV for the minority spin, which add in squares. In these sums the two spins have 0.40 and 0.30 states per eV and atom, with root-mean-square velocities of 2.31 and 2.59 × 10⁵ m/s. With one relaxation time, the current's spin polarisation is 2%, in favour of the majority spin.", "The remaining notes are on the crystal's structure and ground state.", "The magnetic order is undecided, since the lowest states are too close to rank with confidence. DFT often gives a metal weak moments that the real one lacks, so this one's may not be real."]}, "run_times": {"this_property": ["r²SCAN single point with band energies, 24 runs (12 atoms, 847 k-points, spin-polarised): from 19 s (bands at 56 k-points) to 46 s (bands at 320 k-points) on 16 vCPUs (AMD EPYC), summing to 12 min.", "BoltzTraP2, band interpolation and Boltzmann transport, 5 runs (12 atoms): from 6 s (14 bands, 56 irreducible k-points) to 36 s (18 bands, 1,820 irreducible k-points) on 4 vCPUs (Intel Xeon), summing to 66 s.", "BoltzTraP2, band interpolation and Boltzmann transport (12 atoms, 19 bands, 4,878 irreducible k-points): 3.3 min on 32 vCPUs (AMD EPYC).", "Together these used 5.1 vCPU-hours."]}}